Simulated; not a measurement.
{"material": "In₀.₀₆₂₅Al₀.₉₃₇₅N/Al₀.₃₁₂₅Ga₀.₆₈₇₅N on AlN(0001)", "family": "junctions of wurtzite nitrides and oxides", "design": {"substrate": "AlN", "face": "0001", "first": "In0.0625Al0.9375N", "second": "Al0.3125Ga0.6875N"}, "junction": "In₀.₀₆₂₅Al₀.₉₃₇₅N/Al₀.₃₁₂₅Ga₀.₆₈₇₅N on AlN(0001)", "substrate": "AlN", "face": "0001", "method": "VASP. Each layer is strained to the substrate's lattice and relaxed in r²SCAN+rVV10. Its band edges are HSE06's, plus the shift that spin–orbit coupling gives the valence edge in r²SCAN. A superlattice of the two, relaxed in r²SCAN, lines them up. An alloy's conduction edge is the centre of its lowest unfolded valley.", "check_against_measurements": {"summary": "Against ten measured wurtzite junctions, all with GaN or ZnO as one side, changes in the barrier for holes were worse than predicting none. That comes from ScAlN on GaN, which missed a second-hand value (Jin et al., 2020, as quoted by Lonergan et al., 2026) by 0.79 eV. Our DFT code gives the same barrier within 0.01, and the cause is unchecked. Scandium was left out of these rules after that was seen. The other nine missed by 0.07 on average, where their measured barriers average only 0.11 and none is over 0.25, so they miss the bar too. Of four barriers for electrons, two came out at about half the measured value, and one at over twice it. Larger barriers are unchecked, and the gaps weren't scored.", "properties": {"barrier for electrons": {"bar": "missed, with only four measured junctions against the six needed, which were 0.18 eV off on barriers that average 0.33", "least_change_taken_as_resolved": "0.35 eV"}, "barrier for holes": {"bar": "missed, with an error in a change of 0.25 eV, or 0.09 without one junction with scandium, where predicting no change has 0.17 and the bar is half of that", "least_change_taken_as_resolved": "0.35 eV"}}, "failed": {"barrier for holes, counting one junction with scandium, which was then left out of the family": "an error in a change of 0.25 eV, against a bar of 0.09 and 0.17 for predicting no change"}}, "limits": "The atoms are at rest and the interfaces abrupt. Each layer is taken as coherent and uniform, whether or not it could be grown so. This method's gaps are mostly too small, by up to about 0.3 eV in cubic III–V compounds, 0.5 in cubic II–VI ones and 0.9 in ZnO, so it can close a narrow gap that is really open. On this polar face the layers' polarisation gives them fields. The barriers are the steps at the interfaces, without those. An alloy's small cell can split its top valence bands without any strain, which lifts its valence edge. The small cell also mixes the valleys, so the conduction edge can lie 0.3 eV above the cell's lowest level, and is then uncertain by about 0.1. The line-up is the mean over two cuts of the alloy's cell, of which the first is shown.", "definition": "A barrier is the step in energy that a carrier meets in passing from the first layer into the second, as the mean of the superlattice's two interfaces. For electrons it is the second layer's conduction edge less the first's, and for holes the first layer's valence edge less the second's.", "barriers_eV": {"HSE06": {"electrons": -0.583, "holes": -0.438}, "HSE06 with spin–orbit coupling": {"electrons": -0.583, "holes": -0.425}}, "alignment_as_calculated": "of type I, with both carriers in the second layer", "fields_along_0001_in_the_superlattices_layers_MV_per_cm": [2.8, -2.9], "first_layer": {"material": "In0.0625Al0.9375N", "cell": "one special quasirandom structure of 32 atoms", "unstrained_a_by_Vegards_law_A": 3.129, "mean_strain_in_plane_percent": -0.86, "strain_along_growth_axis_percent": 0.61, "mean_tensile_stress_in_plane_GPa": -4.1, "mean_bond_lengths_A": {"Al–N": 1.887, "In–N": 2.075}, "band_gap_eV": {"HSE06": 4.989, "HSE06 with spin–orbit coupling": 4.974}, "HSE06_valleys_above_conduction_edge_eV": {"Γ": [0.0], "U": [0.98, 0.98, 0.98], "K": [1.11], "M": [1.83, 1.83, 1.83]}, "r2SCAN_splitting_of_top_two_valence_bands_by_strain_and_the_cells_low_symmetry_eV": 0.031, "structure_before_relaxing": {"cell_A": [[6.204, 0.0, 0.0], [-3.102, 5.373, 0.0], [0.0, 0.0, 10.086]], "symbols": ["In", "N", "Al", "N", "Al", "N", "Al", "N", "Al", "N", "Al", "N", "Al", "N", "Al", "N", "Al", "N", "Al", "N", "Al", "N", "Al", "N", "Al", "N", "Al", "N", "Al", "N", "Al", "N"], "positions_A": [[-0.0, 1.791, 1.261], [-0.0, 1.791, 3.152], [1.551, 0.895, 3.782], [1.551, 0.895, 0.63], [-0.0, 1.791, 6.304], [-0.0, 1.791, 8.195], [1.551, 0.895, 8.826], [1.551, 0.895, 5.674], [-1.551, 4.477, 1.261], [-1.551, 4.477, 3.152], [-0.0, 3.582, 3.782], [-0.0, 3.582, 0.63], [-1.551, 4.477, 6.304], [-1.551, 4.477, 8.195], [-0.0, 3.582, 8.826], [-0.0, 3.582, 5.674], [3.102, 1.791, 1.261], [3.102, 1.791, 3.152], [4.653, 0.895, 3.782], [4.653, 0.895, 0.63], [3.102, 1.791, 6.304], [3.102, 1.791, 8.195], [4.653, 0.895, 8.826], [4.653, 0.895, 5.674], [1.551, 4.477, 1.261], [1.551, 4.477, 3.152], [3.102, 3.582, 3.782], [3.102, 3.582, 0.63], [1.551, 4.477, 6.304], [1.551, 4.477, 8.195], [3.102, 3.582, 8.826], [3.102, 3.582, 5.674]]}, "structure_after_relaxing": {"cell_A": [[6.204, 0.0, 0.0], [-3.102, 5.373, 0.0], [0.0, 0.0, 10.095]], "symbols": ["In", "N", "Al", "N", "Al", "N", "Al", "N", "Al", "N", "Al", "N", "Al", "N", "Al", "N", "Al", "N", "Al", "N", "Al", "N", "Al", "N", "Al", "N", "Al", "N", "Al", "N", "Al", "N"], "positions_A": [[-0.0, 1.791, 1.289], [-0.0, 1.791, 3.398], [1.572, 0.883, 3.831], [1.671, 0.826, 0.558], [0.0, 1.791, 6.292], [-0.0, 1.791, 8.209], [1.566, 0.887, 8.778], [1.564, 0.888, 5.72], [-1.54, 4.483, 1.237], [-1.545, 4.481, 3.16], [0.0, 3.606, 3.831], [0.0, 3.721, 0.558], [-1.559, 4.473, 6.305], [-1.564, 4.47, 8.189], [0.0, 3.599, 8.778], [-0.0, 3.597, 5.72], [3.102, 1.779, 1.237], [3.102, 1.784, 3.16], [4.632, 0.883, 3.831], [4.533, 0.826, 0.558], [3.102, 1.801, 6.305], [3.102, 1.806, 8.189], [4.638, 0.887, 8.778], [4.64, 0.888, 5.72], [1.54, 4.483, 1.237], [1.545, 4.481, 3.16], [3.102, 3.582, 3.762], [3.102, 3.582, 0.648], [1.559, 4.473, 6.305], [1.564, 4.47, 8.189], [3.102, 3.582, 8.821], [3.102, 3.582, 5.666]]}}, "second_layer": {"material": "Al0.3125Ga0.6875N", "cell": "one special quasirandom structure of 32 atoms", "unstrained_a_by_Vegards_law_A": 3.157, "mean_strain_in_plane_percent": -1.74, "strain_along_growth_axis_percent": 1.0, "mean_tensile_stress_in_plane_GPa": -8.4, "mean_bond_lengths_A": {"Al–N": 1.879, "Ga–N": 1.928}, "band_gap_eV": {"HSE06": 3.967, "HSE06 with spin–orbit coupling": 3.965}, "HSE06_valleys_above_conduction_edge_eV": {"Γ": [0.0], "U": [1.58, 1.57, 1.57], "K": [2.06], "M": [2.69, 2.66, 2.67]}, "r2SCAN_splitting_of_top_two_valence_bands_by_strain_and_the_cells_low_symmetry_eV": 0.011, "structure_before_relaxing": {"cell_A": [[6.204, 0.0, 0.0], [-3.102, 5.373, 0.0], [0.0, 0.0, 10.338]], "symbols": ["Al", "N", "Ga", "N", "Al", "N", "Ga", "N", "Al", "N", "Ga", "N", "Ga", "N", "Ga", "N", "Ga", "N", "Al", "N", "Ga", "N", "Ga", "N", "Al", "N", "Ga", "N", "Ga", "N", "Ga", "N"], "positions_A": [[-0.0, 1.791, 1.292], [-0.0, 1.791, 3.231], [1.551, 0.895, 3.877], [1.551, 0.895, 0.646], [-0.0, 1.791, 6.462], [-0.0, 1.791, 8.4], [1.551, 0.895, 9.046], [1.551, 0.895, 5.815], [-1.551, 4.477, 1.292], [-1.551, 4.477, 3.231], [-0.0, 3.582, 3.877], [-0.0, 3.582, 0.646], [-1.551, 4.477, 6.462], [-1.551, 4.477, 8.4], [-0.0, 3.582, 9.046], [-0.0, 3.582, 5.815], [3.102, 1.791, 1.292], [3.102, 1.791, 3.231], [4.653, 0.895, 3.877], [4.653, 0.895, 0.646], [3.102, 1.791, 6.462], [3.102, 1.791, 8.4], [4.653, 0.895, 9.046], [4.653, 0.895, 5.815], [1.551, 4.477, 1.292], [1.551, 4.477, 3.231], [3.102, 3.582, 3.877], [3.102, 3.582, 0.646], [1.551, 4.477, 6.462], [1.551, 4.477, 8.4], [3.102, 3.582, 9.046], [3.102, 3.582, 5.815]]}, "structure_after_relaxing": {"cell_A": [[6.204, 0.0, 0.0], [-3.102, 5.373, 0.0], [0.0, 0.0, 10.333]], "symbols": ["Al", "N", "Ga", "N", "Al", "N", "Ga", "N", "Al", "N", "Ga", "N", "Ga", "N", "Ga", "N", "Ga", "N", "Al", "N", "Ga", "N", "Ga", "N", "Al", "N", "Ga", "N", "Ga", "N", "Ga", "N"], "positions_A": [[-0.003, 1.79, 1.302], [-0.035, 1.771, 3.186], [1.541, 0.894, 3.872], [1.514, 0.88, 0.677], [-0.006, 1.789, 6.444], [-0.003, 1.794, 8.334], [1.541, 0.901, 9.057], [1.517, 0.913, 5.819], [-1.549, 4.478, 1.289], [-1.549, 4.48, 3.169], [0.0, 3.579, 3.861], [0.002, 3.578, 0.702], [-1.547, 4.477, 6.465], [-1.548, 4.475, 8.405], [0.002, 3.572, 9.072], [0.001, 3.543, 5.808], [3.104, 1.786, 1.308], [3.135, 1.769, 3.251], [4.662, 0.893, 3.864], [4.69, 0.877, 0.672], [3.11, 1.786, 6.451], [3.104, 1.79, 8.4], [4.663, 0.898, 9.06], [4.691, 0.913, 5.759], [1.548, 4.481, 1.301], [1.548, 4.519, 3.191], [3.101, 3.59, 3.861], [3.099, 3.619, 0.689], [1.549, 4.484, 6.453], [1.548, 4.478, 8.395], [3.1, 3.584, 9.073], [3.103, 3.585, 5.797]]}}, "superlattice_before_relaxing": {"cell_A": [[6.204, 0.0, 0.0], [-3.102, 5.373, 0.0], [0.0, 0.0, 30.641]], "symbols": ["In", "N", "Al", "N", "Al", "N", "Al", "N", "Al", "N", "Al", "N", "Al", "N", "Al", "N", "Al", "N", "Al", "N", "Al", "N", "Al", "N", "Al", "N", "Al", "N", "Al", "N", "Al", "N", "In", "N", "Al", "N", "Al", "N", "Al", "N", "Al", "N", "Al", "N", "Al", "N", "Al", "N", "Al", "N", "Ga", "N", "Al", "N", "Ga", "N", "Al", "N", "Ga", "N", "Ga", "N", "Ga", "N", "Ga", "N", "Al", "N", "Ga", "N", "Ga", "N", "Al", "N", "Ga", "N", "Ga", "N", "Ga", "N", "Al", "N", "Ga", "N", "Al", "N", "Ga", "N", "Ga", "N", "Al", "N", "Al", "N", "Ga", "N"], "positions_A": [[-0.0, 1.791, 1.289], [-0.0, 1.791, 3.398], [1.572, 0.883, 3.831], [1.671, 0.826, 0.558], [-0.0, 1.791, 6.292], [-0.0, 1.791, 8.209], [1.566, 0.887, 8.778], [1.564, 0.888, 5.72], [-1.54, 4.483, 1.237], [-1.545, 4.481, 3.16], [-0.0, 3.606, 3.831], [-0.0, 3.721, 0.558], [-1.559, 4.473, 6.305], [-1.564, 4.47, 8.189], [-0.0, 3.599, 8.778], [0.0, 3.597, 5.72], [3.102, 1.779, 1.237], [3.102, 1.784, 3.16], [4.632, 0.883, 3.831], [4.533, 0.826, 0.558], [3.102, 1.801, 6.305], [3.102, 1.806, 8.189], [4.638, 0.887, 8.778], [4.64, 0.888, 5.72], [1.54, 4.483, 1.237], [1.545, 4.481, 3.16], [3.102, 3.582, 3.762], [3.102, 3.582, 0.648], [1.559, 4.473, 6.305], [1.564, 4.47, 8.189], [3.102, 3.582, 8.821], [3.102, 3.582, 5.666], [-0.0, 1.791, 11.384], [-0.0, 1.791, 13.493], [1.572, 0.883, 13.926], [1.671, 0.826, 10.653], [-1.54, 4.483, 11.332], [-1.545, 4.481, 13.255], [-0.0, 3.606, 13.926], [-0.0, 3.721, 10.653], [3.102, 1.779, 11.332], [3.102, 1.784, 13.255], [4.632, 0.883, 13.926], [4.533, 0.826, 10.653], [1.54, 4.483, 11.332], [1.545, 4.481, 13.255], [3.102, 3.582, 13.857], [3.102, 3.582, 10.743], [-0.003, 1.79, 16.445], [-0.035, 1.771, 18.329], [1.541, 0.894, 19.015], [1.514, 0.88, 15.82], [-0.006, 1.789, 21.586], [-0.003, 1.794, 23.476], [1.541, 0.901, 24.2], [1.517, 0.913, 20.961], [-1.549, 4.478, 16.432], [-1.549, 4.48, 18.312], [0.0, 3.579, 19.003], [0.002, 3.578, 15.844], [-1.547, 4.477, 21.608], [-1.548, 4.475, 23.548], [0.002, 3.572, 24.214], [0.001, 3.543, 20.951], [3.104, 1.786, 16.451], [3.135, 1.769, 18.394], [4.662, 0.893, 19.006], [4.69, 0.877, 15.815], [3.11, 1.786, 21.594], [3.104, 1.79, 23.543], [4.663, 0.898, 24.203], [4.691, 0.913, 20.902], [1.548, 4.481, 16.443], [1.548, 4.519, 18.334], [3.101, 3.59, 19.003], [3.099, 3.619, 15.832], [1.549, 4.484, 21.596], [1.548, 4.478, 23.537], [3.1, 3.584, 24.215], [3.103, 3.585, 20.939], [-0.003, 1.79, 26.777], [-0.035, 1.771, 28.661], [1.541, 0.894, 29.347], [1.514, 0.88, 26.152], [-1.549, 4.478, 26.764], [-1.549, 4.48, 28.645], [0.0, 3.579, 29.336], [0.002, 3.578, 26.177], [3.104, 1.786, 26.783], [3.135, 1.769, 28.726], [4.662, 0.893, 29.339], [4.69, 0.877, 26.147], [1.548, 4.481, 26.776], [1.548, 4.519, 28.666], [3.101, 3.59, 29.336], [3.099, 3.619, 26.165]]}, "superlattice_after_relaxing": {"cell_A": [[6.204, 0.0, 0.0], [-3.102, 5.373, 0.0], [0.0, 0.0, 30.641]], "symbols": ["In", "N", "Al", "N", "Al", "N", "Al", "N", "Al", "N", "Al", "N", "Al", "N", "Al", "N", "Al", "N", "Al", "N", "Al", "N", "Al", "N", "Al", "N", "Al", "N", "Al", "N", "Al", "N", "In", "N", "Al", "N", "Al", "N", "Al", "N", "Al", "N", "Al", "N", "Al", "N", "Al", "N", "Al", "N", "Ga", "N", "Al", "N", "Ga", "N", "Al", "N", "Ga", "N", "Ga", "N", "Ga", "N", "Ga", "N", "Al", "N", "Ga", "N", "Ga", "N", "Al", "N", "Ga", "N", "Ga", "N", "Ga", "N", "Al", "N", "Ga", "N", "Al", "N", "Ga", "N", "Ga", "N", "Al", "N", "Al", "N", "Ga", "N"], "positions_A": [[-0.011, 1.787, 1.307], [0.0, 1.791, 3.413], [1.573, 0.884, 3.85], [1.668, 0.821, 0.603], [0.002, 1.791, 6.314], [0.001, 1.792, 8.224], [1.567, 0.888, 8.798], [1.565, 0.889, 5.734], [-1.543, 4.481, 1.272], [-1.544, 4.48, 3.184], [0.002, 3.605, 3.852], [-0.002, 3.722, 0.596], [-1.558, 4.473, 6.323], [-1.564, 4.471, 8.202], [0.0, 3.601, 8.796], [0.002, 3.596, 5.736], [3.108, 1.774, 1.253], [3.107, 1.782, 3.174], [4.634, 0.884, 3.855], [4.532, 0.821, 0.541], [3.103, 1.801, 6.326], [3.102, 1.807, 8.203], [4.638, 0.888, 8.798], [4.642, 0.889, 5.737], [1.54, 4.489, 1.259], [1.545, 4.484, 3.177], [3.102, 3.581, 3.783], [3.101, 3.583, 0.69], [1.56, 4.473, 6.326], [1.565, 4.471, 8.203], [3.103, 3.583, 8.84], [3.102, 3.582, 5.681], [0.0, 1.795, 11.4], [0.0, 1.795, 13.5], [1.57, 0.884, 13.938], [1.672, 0.827, 10.668], [-1.54, 4.484, 11.35], [-1.544, 4.48, 13.267], [0.001, 3.608, 13.945], [-0.0, 3.724, 10.664], [3.102, 1.781, 11.352], [3.102, 1.787, 13.271], [4.634, 0.882, 13.935], [4.532, 0.828, 10.667], [1.54, 4.484, 11.347], [1.545, 4.48, 13.263], [3.101, 3.586, 13.876], [3.103, 3.583, 10.755], [-0.003, 1.789, 16.401], [-0.035, 1.769, 18.3], [1.538, 0.894, 18.992], [1.532, 0.869, 15.816], [-0.005, 1.788, 21.567], [-0.003, 1.793, 23.462], [1.539, 0.901, 24.185], [1.516, 0.913, 20.945], [-1.553, 4.475, 16.427], [-1.553, 4.475, 18.306], [0.001, 3.574, 18.978], [0.002, 3.597, 15.834], [-1.544, 4.477, 21.588], [-1.546, 4.477, 23.534], [0.002, 3.57, 24.195], [0.002, 3.541, 20.934], [3.104, 1.794, 16.449], [3.135, 1.771, 18.389], [4.665, 0.893, 18.984], [4.671, 0.866, 15.808], [3.111, 1.782, 21.575], [3.104, 1.787, 23.529], [4.664, 0.899, 24.187], [4.693, 0.913, 20.885], [1.553, 4.478, 16.436], [1.552, 4.515, 18.326], [3.1, 3.588, 18.997], [3.1, 3.621, 15.78], [1.547, 4.485, 21.577], [1.546, 4.479, 23.523], [3.1, 3.584, 24.185], [3.104, 3.584, 20.935], [-0.003, 1.791, 26.773], [-0.036, 1.771, 28.677], [1.559, 0.881, 29.311], [1.511, 0.882, 26.143], [-1.555, 4.475, 26.736], [-1.563, 4.471, 28.615], [-0.001, 3.601, 29.301], [0.002, 3.576, 26.165], [3.103, 1.796, 26.754], [3.134, 1.782, 28.696], [4.641, 0.881, 29.305], [4.691, 0.879, 26.139], [1.553, 4.478, 26.748], [1.559, 4.512, 28.636], [3.099, 3.589, 29.344], [3.098, 3.621, 26.133]]}, "run_times": ["r²SCAN+rVV10 relaxation of a strained layer in VASP, 2 runs (32 atoms): 805 to 1,158 s each on 16 vCPUs (AMD EPYC, Intel Xeon).", "r²SCAN and HSE06 levels of a strained layer in VASP, 2 runs (32 atoms): 778 to 1,701 s each on 16 vCPUs (AMD EPYC, Intel Xeon).", "r²SCAN levels of a strained layer, without and with spin–orbit coupling, in VASP, 2 runs (32 atoms): 345 to 857 s each on 16 vCPUs (Intel Xeon).", "r²SCAN relaxation of the superlattice in VASP, 2 runs (96 atoms): 930 to 1,883 s each on 60 vCPUs (AMD EPYC, Intel Xeon)."]}